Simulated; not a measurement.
{"formula": "CaCo2Ga", "space_group": "P6_3/mmc", "property": "Bader charges", "method": {"name": "r²SCAN, with Bader's analysis of the density", "program": "our DFT code", "known_error": "In our tests on over 100 crystals, our DFT code's and VASP's mean charges of an element differed by 0.01 e in the median, and by about 0.3 e at most, in perchlorates, where our DFT code's match a calculation with all the electrons."}, "notes": ["A Bader charge is not an oxidation state: in a salt it's usually smaller, and in an alloy it also counts how the atoms share the space.", "Our own script averages the atoms' charges, and gives any maximum of the density on a bond between two like atoms of a non-metal or metalloid to those atoms.", "Electrons between the atoms, as in an electride, count as an atom's unless the density has a maximum there.", "The remaining notes are on the crystal's structure and ground state.", "r²SCAN puts the magnetic metals Cr, Fe and Co too low in energy beside many of their compounds, so one that has been made can seem unstable, most of all where that element is among its competing phases.", "r²SCAN can give a metal moments that are too large, or that the real one lacks, and can choose the wrong order."], "caution": "The crystal's structure or ground state is in some doubt; see the notes after the results.", "values": {"mean_charges_e": {"Ca": 1.38, "Co": -0.54, "Ga": -0.31}, "mean_basin_volumes_Å3": {"Ca": 15.8, "Co": 19.1, "Ga": 21.3}}, "structure": {"cell": {"a": 4.133, "c": 10.177}, "sites": [["Ca", "2c", "1/3", "2/3", 0.25], ["Co", "4f", "1/3", "2/3", 0.5194], ["Ga", "2a", 0, 0, 0]], "relaxed_in": "r²SCAN", "starting_structure": "a calculated one from the Alexandria database"}, "ground_state": {"method": "r²SCAN", "program": "our DFT code", "energy_above_hull_meV_per_atom": 105, "magnetic_order": "antiferromagnetic", "kind_of_order_is_decided_in_this_method": false}, "notes_on_the_results": {"notes": ["The remaining notes are on the crystal's structure and ground state.", "The magnetic order is undecided, since the lowest states are too close to rank with confidence."]}, "run_times": {"this_property": ["Our DFT code, r²SCAN single point with Bader charges (8 atoms, 720 k-points, spin-polarised): 29 s on 16 vCPUs (Intel Xeon)."]}}